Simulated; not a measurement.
{"formula": "NaCuRe2O8", "space_group": "C2/m", "property": "effective masses", "method": {"name": "r²SCAN without spin–orbit coupling or phonons, as the bare bands' conductivity masses, averaged over each edge's carriers at 300 K", "program": "The DFT code and BoltzTraP2 26.3.1"}, "notes": ["A carrier's mass is the harmonic mean over directions.", "The distance to the next band is the least at one k-point, among the states within 0.1 eV of the edge.", "Spin–orbit coupling on its heavy atoms can change the masses markedly.", "Values are capped at 50 mₑ. A heavier mass is only rough, and the interpolation's noise can make it far too light.", "Coordinates of k are in the reciprocal axes of the conventional cell.", "The remaining notes are on the crystal's structure and ground state.", "r²SCAN binds monovalent Cu in oxides too weakly against divalent Cu and the metal, by about 0.1 eV for each Cu atom in our test against measurement. So it makes Cu₂O unstable against CuO and Cu, though the real one is stable.", "r²SCAN puts Cu's and Ag's filled d levels too high, so such a compound's gap is typically 0.8 to 1.5 eV too narrow, and can close."], "caution": "Some of these results are doubtful; see the notes after them.", "structure": {"cell": {"a": 11.425, "b": 5.566, "c": 6.482, "beta": 117.79}, "sites": [["Na", "2a", 0, 0, 0], ["Cu", "2d", 0, 0.5, 0.5], ["Re", "4i", 0.1967, 0, 0.6682], ["O", "4i", 0.1638, 0, 0.3778], ["O", "4i", 0.3647, 0, 0.8425], ["O", "8j", 0.1219, 0.251, 0.7194]], "relaxed_in": "r²SCAN", "starting_structure": "a calculated one from the Alexandria database"}, "values": {"electron_mass_mₑ": 4.2, "electron_masses_by_direction_mₑ": {"along b": 2.9, "at 7° from a": 4.3, "at 7° from the normal to the ab plane": 8.2}, "electron_density_of_states_mass_mₑ": 7.4, "effective_density_of_conduction_states_at_300_K_per_cm3": 5.1e+20, "conduction_bottom_at": "zone-boundary point k = (0.5, 0.5, −0.5)", "distance_to_the_next_conduction_band_eV": 0.08, "hole_mass_mₑ": 3.5, "hole_masses_by_direction_mₑ": {"along b": 1.2, "at 2° from the normal to the bc plane": "over 50", "at 2° from c": "over 50"}, "hole_density_of_states_mass_mₑ": 13, "effective_density_of_valence_states_at_300_K_per_cm3": 1.2e+21, "valence_top_at": "zone-boundary point k = (0.5, 0.5, −0.5)", "distance_to_the_next_valence_band_eV": 1.02}, "ground_state": {"method": "r²SCAN", "program": "dft", "energy_above_hull_meV_per_atom": 78, "magnetic_order": "none"}, "notes_on_the_results": {"notes": ["Holes, whose edge lies at the zone-boundary point k = (0.5, 0.5, −0.5): 1.20 mₑ along b, 85 at 2° from the normal to the bc plane and 440 at 2° from c, with a harmonic mean of 3.55. Their density-of-states mass, with all bands and valleys, is 12.8 mₑ. At the edge's own wavevector, the next band lies 1.11 eV lower. Among the states within 0.1 eV of the edge, that vertical distance falls to about 1.02 eV.", "The gap of these bands, 1.18 eV, is well under HSE06's with spin–orbit coupling, 2.13, so their edges may be other states than the real ones, or have other shapes."], "on_the_method": {"known_error": "We have no test on bands as narrow as its electrons' and holes', whose masses depend strongly on the functional, and whose real carriers often hop as small polarons."}}, "run_times": {"this_property": ["r²SCAN single point with band energies (12 atoms, 48 k-points, bands at 88 k-points): 18 s on 4 vCPUs (Intel Xeon).", "r²SCAN single point with band energies, 4 runs (12 atoms, 48 k-points): from 5 s (bands at 288 k-points) to 32 s (bands at 320 k-points) on 16 vCPUs, summing to 63 s.", "BoltzTraP2, band interpolation and Boltzmann transport (12 atoms, 4 bands, 610 irreducible k-points): 6 s on 4 vCPUs (AMD EPYC).", "Together these used 18 vCPU-minutes."]}}